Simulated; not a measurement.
{"fragment": "SiCl", "formula": "SiCl", "covered_by": "Cl*, 4 in the cell, or 3.5 a nm²", "face": "NiSi(111)", "about": "Part of a network of reactions for the thermal atomic layer deposition of NiSi on itself. The slab was cut from the crystal at rev-vdW-DF2's lattice (a = 5.156, b = 3.364, c = 5.600 Å), and is 8.2 Å thick, with its lowest 57% of atoms held and Ni and Si outermost. In rev-vdW-DF2 it had the lowest surface energy, by only 1 to 3%, of 39 endings of 9 low-index faces that aren't polar, each in its smallest cell, at chemical potentials midway between those of the film's equilibria with its two neighbouring solids. In rev-vdW-DF2's tests of this slab with Cl, CO and an adatom, a finer k-mesh than the energies' moved an energy of adsorption by up to 0.01 eV (0.8%), a wider cell (where the site was the same) by 0.009 eV (0.7%), and more held layers by 0.03 eV (2.3%), where the percentages are of those energies' mean size.", "method": "Plane-wave PAW DFT in our DFT code. rev-vdW-DF2 made the structures and vibrations, from starts that learned potentials proposed, and r²SCAN+rVV10, optB88-vdW and RPBE are single points on those structures. optB88-vdW is close kin to rev-vdW-DF2, so their agreement shows little. RPBE has no dispersion, so it binds large fragments too weakly, to the slab and to each other. A star marks what is adsorbed. Energies are electronic, with no zero-point energy unless they say so. PET-MAD ran with D3 dispersion. The slab is Ni42Si48, with its lowest 51 atoms held, in a cell of 1.16 nm² by 25 Å, with a dipole correction. Its k-mesh is 2×2 shifted for structures and 3×3 shifted for energies, which are extrapolated from a Gaussian smearing of 0.2 eV. Each energy had a search for lower electronic states. rev-vdW-DF2's also tested for a magnet, and the other methods have spin only where it found one. In a bond or a structure the slab's atoms are marked (s) and the layer's (l), and z is from the slab's highest atom under the layer alone. Atoms count as bonded within 1.22 times the sum of their covalent radii plus 0.1 Å, and hollows of different stacking aren't told apart. Wavenumbers are with the slab held still, so by the reduced mass the stretch of a bond to one of its atoms is too low, by up to about half where that atom is much the lighter. The layer is held still too, so the stretch of a heavy atom's bond to one of its light atoms can be several times too low. The layer's copies are spectators, and whatever the equation names is added to them. Every structure has that same count, which stay whole on the slab but are arranged anew, and its energy is taken against the layer alone, as its own search arranged it, which needn't be the lowest way. What is added can squeeze the spectators into the rest of a small cell, which can cost more than on a wide face at this coverage. Only a metal atom that is added, bare or in a complex, may bond to spectators, and not if one of its ligands is their like. Any other bond to one counts as another species, and so as another step. Whether such a layer would form, or last at a process's temperature, isn't tested here.", "the_layer_alone_in_rev-vdW-DF2": {"copies_by_their_bonds": {"Cl to 1 Si": 4}}, "known_errors": ["Against 9 binding energies of H, O and small molecules on Ru, Rh and Ir, derived from measurements, the mean absolute error was 0.33 eV (29% of the mean size) in rev-vdW-DF2, 0.49 (43%) in r²SCAN+rVV10, 0.33 (29%) in optB88-vdW and 0.29 (25%) in RPBE. In rev-vdW-DF2, all of them were too strong. RPBE's error is mostly that of NH₃ and two alkanes, which it binds too weakly or not at all. In rev-vdW-DF2, 7 differences between them of over 0.2 eV (0.61 on average) were 25% off, and 100% had the right sign. So rev-vdW-DF2 missed our pass mark (0.2 eV and 25%, with differences under 50% off and 85% right in sign). Trends between faces are barely tested. No measured case had a halogen, a precursor or a large ligand, or was on Mo or a compound.", "That check is of clean faces. Among spectators only two values were checked, water's binding among O on Ru and CO's barrier to burning among O on Rh (with 0.44 of a layer, against the measured 0.5), and the mean absolute error was 0.18 eV (20% of the mean size) in rev-vdW-DF2, 0.33 (37%) in r²SCAN+rVV10, 0.18 (21%) in optB88-vdW and 0.27 (30%) in RPBE. These are too few for a pass.", "A lower arrangement may exist. A fragment that is no step's reactant has seldom had such a start.", "Of 161 random states and tops on covered faces, a search twice as long from another seed found one lower by over 0.1 eV for 29 (18%), by 1.12 eV at most, and only a higher one for 25. It found one for 1 of the 2 that had none.", "In 14 random cases with no spin in the narrower cells, VASP's r²SCAN+rVV10 gave the saddles' heights over their two ends within 0.008 eV of this program's on average (1.0% of their mean size), and 0.04 eV at worst."], "search": "The learned potential PET-MAD relaxed 62 starts, and then 32 changes to the lowest. Some were set aside, as it broke up (9 starts); it bonded to a spectator (2 starts); one of the slab's atoms left its site (1 start). Another learned potential relaxed the lowest again. DFT relaxed 4 of the proposed structures.", "reaction": "SiH4(g) + HCl(g) → SiCl* + 2.5 H2(g)", "its_energy_eV": {"covered": {"rev-vdW-DF2": -1.57, "r²SCAN+rVV10": -1.73, "optB88-vdW": -1.49, "RPBE": -0.98, "range": "0.75 eV, 52% of their mean size (0.24 eV without RPBE)", "signs": "agree"}, "clean": {"rev-vdW-DF2": -1.88, "r²SCAN+rVV10": -2.06, "optB88-vdW": -1.77, "RPBE": -1.41}}, "rise_from_the_clean_face_eV": {"rev-vdW-DF2": 0.31, "r²SCAN+rVV10": 0.33, "optB88-vdW": 0.27, "RPBE": 0.42, "range": "0.15 eV, 45% of their mean size (0.06 eV without RPBE)", "signs": "agree"}, "in_rev-vdW-DF2": {"bonded": "Si to 1 Ni and 3 Si", "bonded_on_the_clean_face": "Si to 2 Ni and 3 Si", "bonds_to_the_slab_Å": {"Si1–Si(s)": [2.37, 2.39, 2.43], "Si1–Ni(s)": [2.4]}, "own_bonds_Å": {"Si1–Cl2": 2.05}, "bader_charge_e": -0.0, "bader_charges_e": {"Si1": 0.7, "Cl2": -0.71}, "work_function_eV": {"the_layer_alone": 5.4, "with_it": 5.4}, "wavenumbers_cm-1": "63 75 180 226 285 557", "to_the_nearest_spectators_Å": ["Cl2–Cl(l) 3.91", "Si1–Cl(l) 3.97", "Si1–Cl(l) 4.06"], "structure_Å": "Si1 0.00 0.00 0.84; Cl2 -0.22 0.01 2.88; Si(s) -1.11 -1.57 -0.58; Ni(s) -1.74 0.84 -0.58; Si(s) 0.35 2.02 -0.46; Si(s) 2.04 -0.49 -0.26; Cl(l) -3.96 -0.72 2.01; Cl(l) 1.37 -3.53 2.04; Cl(l) 2.94 2.54 2.02"}, "run_times": ["a search for a fragment's layers with the learned potential PET-MAD (106 atoms): 2,197 s on 16 vCPUs (AMD EPYC).", "anneals by molecular dynamics, and relaxations with a learned potential, and not DFT (94 atoms): 143 s on one shared H100.", "relaxations with a learned potential, and not DFT, 2 runs (94 to 96 atoms): 1 s each on one shared H100.", "rev-vdW-DF2 relaxation of a slab in our DFT code, 9 runs (94 to 96 atoms): 48 to 182 s each on 16 vCPUs (AMD EPYC, Intel Xeon).", "rev-vdW-DF2 single point on a slab in our DFT code, with a search for lower electronic states, 3 runs (94 to 96 atoms): 86 to 374 s each on 16 vCPUs (AMD EPYC, Intel Xeon).", "a search for a fragment's poses with the learned potential PET-MAD (92 atoms): 185 s on 16 vCPUs (AMD EPYC).", "a search for a fragment's poses among spectators with the learned potential PET-MAD (96 atoms): 239 s on 16 vCPUs (AMD EPYC).", "r²SCAN+rVV10 single point on a slab in our DFT code, with a search for lower electronic states, 2 runs (94 to 96 atoms): 178 to 207 s each on 16 vCPUs (AMD EPYC).", "optB88-vdW single point on a slab in our DFT code, with a search for lower electronic states, 2 runs (94 to 96 atoms): 51 to 81 s each on 16 vCPUs (AMD EPYC).", "RPBE single point on a slab in our DFT code, with a search for lower electronic states, 2 runs (94 to 96 atoms): 43 to 59 s each on 16 vCPUs (AMD EPYC).", "rev-vdW-DF2 force constants of an adsorbate by finite differences in our DFT code (96 atoms): 218 s on 16 vCPUs (AMD EPYC)."]}